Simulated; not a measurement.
{"formula": "Ni2Pd", "space_group": "Immm", "property": "magnetic ground state among collinear orders", "method": {"name": "r²SCAN", "program": "dft", "known_error": "On metals of V to Ni other than oxides and halides in our tests, it told rightly whether a magnet has a net moment or is an antiferromagnet in 82 of 96, made strong magnets' net moments 14% too large on average, and gave moments to 13 of 22 that have no magnetic order. Its competing phases and elements may have used one too. Put on one zero, their energies agreed within 0.13 meV per atom in nine of ten, but about one magnetic run in fifty ended in another state."}, "notes": ["The moments are spins alone, and a site's is that within a sphere whose radius is about 0.4 of its atom's shortest bond.", "Moments that are too large can reverse the polarisation's sign, as they do in iron.", "In our tests r²SCAN made most magnetic metals' net moments too large, a few by over half. A weak moment can be several times too large, and even a large one may not be real."], "caution": "Some of these results are doubtful; see the notes after them.", "structure": {"cell": {"a": 2.626, "b": 3.529, "c": 7.862}, "sites": [["Ni", "4i", 0, 0, 0.3257], ["Pd", "2a", 0, 0, 0]], "relaxed_in": "r²SCAN", "starting_structure": "a calculated one from the Alexandria database"}, "values": {"magnetic_order": "ferromagnetic", "kind_of_order_is_decided_in_this_method": true, "net_moment_μB_per_formula_unit": 1.94, "magnetisation_T": 0.62, "site_moments_μB": {"Ni": 0.91, "Pd": 0.29}, "spin_polarisation_at_fermi_level_percent": -80, "list_of_orders": [{"order": "parallel spins", "energy_meV_per_magnetic_atom": 0}, {"order": "spins opposed in none of the Ni–Ni pairs at 2.50 Å, all at 2.73 Å and all at 5.12 Å", "energy_meV_per_magnetic_atom": 52}, {"order": "spins opposed in half of the Ni–Ni pairs at 2.50 Å, none at 2.73 Å and none at 5.12 Å", "energy_meV_per_magnetic_atom": 81}, {"order": "spins opposed in half of the Ni–Ni pairs at 2.50 Å, none at 2.73 Å and all at 5.12 Å", "energy_meV_per_magnetic_atom": 85}, {"order": "spins opposed in all of the Ni–Ni pairs at 2.50 Å, none at 2.73 Å and none at 5.12 Å (0.7 μB on Ni)", "energy_meV_per_magnetic_atom": 113}]}, "ground_state": {"method": "r²SCAN", "program": "dft", "energy_above_hull_meV_per_atom": 55}, "notes_on_the_results": {"notes": ["By their coarse meshes of k-points, the list's energies can be several meV off.", "The polarisation is averaged over about 0.1 eV, and is negative since it favours the minority spin.", "Another structure of this formula, one from Alexandria in space group I4/mmm, lies 9 meV per atom below the crystal.", "This is the lowest state found from 12 collinear starts. The list's distances and energies, per Ni, are from rougher runs with fewer k-points, on the structure relaxed from parallel spins. With the two compared states relaxed and with the full k-points, the best other state lies 49 meV per Ni higher. The list leaves out further states, from +88 up."]}}